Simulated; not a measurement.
{"compound": "Ru(C5H3BrI)(C5H5)", "formula": "C10H8BrIRu", "g_per_mol": 436.1, "ligands_with_charges_guessed_from_their_bond_lengths": {"C5H3BrI": "Brc1c[cH-]cc1I, bound by 5 C in the start", "C5H5": "c1cc[cH-]c1, bound by 5 C in the start"}, "crystal": "This packing is hypothetical. The start is the measured structure of Fe(C5H3BrI)(C5H5) (at 100 K, Zirakzadeh et al., 2013, doi:10.1021/om3012147; COD 4080085), with its Fe replaced by Ru. A real crystal of the compound, if there is one, may pack or join in another way, which would probably make it less volatile. As it's used here, it's in P2_12_12_1 and is made of molecules, with 4 C10H8BrIRu in a primitive cell.", "method": "Plane-wave PAW DFT in VASP 6.6.1, at 520 eV, without spin–orbit coupling. rev-vdW-DF2 relaxed the crystal, with its cell and in its starting symmetry unless a mode at Γ proved clearly unstable, and the free molecule. r²SCAN-D4, r²SCAN+rVV10 and, in all but the dearest crystals, PBE0-D4 are single points on those structures. The compound is taken to stay this crystal and to evaporate whole: melting, other crystal forms, the loss of a ligand and decomposition weren't calculated, so a value doesn't show that it can be sublimed. Each molecule is in a cube that keeps it over 9 Å from its images, with a dipole correction. The crystal's k-mesh is 2×2×2 for its energies, in a primitive cell of 9.9×10.1×10.7 Å. PBE0's exact exchange is cut off at 7 Å in both phases. No larger or smaller molecule was tried in the vapour. Every method shares rev-vdW-DF2's harmonic vibrations. The crystal has no thermal expansion or disorder, which overstates the entropy of sublimation and the pressure. The gas is ideal, with one conformer and any mirror image. Above its melting point the real pressure is the liquid's, which is lower. The vibrations come from finite differences, of 0.015 Å in the gas and 0.015 Å in the crystal, in a cell of 168 atoms at one k-point, with Phonopy and no dipole–dipole correction. Imaginary modes count as real, and none as under 8 cm⁻¹. By our own approximation, each group that can turn has a weak further spring, so that its entropy tends to a free rotor's and doesn't grow without limit.", "known_errors": ["In a check against measurements, rev-vdW-DF2 met our marks for enthalpies and temperatures, but missed our mark for changes between like compounds. They're mostly halides, carbonyls, cyclopentadienyls and β-diketonates, with no amide or alkoxide. Some vibrations, single points and gases' shapes were redone after its first scores.", "On 69 measured crystals the enthalpy's mean error was 13% in rev-vdW-DF2, 13% in r²SCAN-D4, 19% in r²SCAN+rVV10 and 11% in PBE0-D4, with biases of +8%, +3%, +17% and +3%. Part of that is the measurements', as two of one compound differ by 13% on average, in the 39 that have several. In rev-vdW-DF2 the change between 92 like pairs was off by 14 kJ/mol (81% of its mean size), with the right sign in 40 of the 53 changes of 10 kJ/mol or more.", "On 29, the kelvins at which a measured pressure is reached were off by 8%, 12%, 8% and 12%, in that order of methods, and the pressures by a mean 1.0, 1.6, 1.0 and 1.7 powers of ten. For the 16 metal-organics, hypothetical packings included, log10 of the calculated pressure over the measured one averaged +1.2, +1.9, +0.1 and +2.4, and 9 M(acac)3's entropies of sublimation were 12 to 20% too high, which r²SCAN+rVV10's high enthalpies offset.", "Hypothetical packings were off by 24% in 25 enthalpies and 15% in 6 temperatures, in rev-vdW-DF2. The worst temperature, ZrBr4's, was off by -44%.", "A second DFT program, our DFT code, repeated 44 early crystals' static energies on the same structures. It differed by a mean 1.5% in r²SCAN+rVV10, but was always lower in rev-vdW-DF2: by 4 to 7% for compounds with carbon, and by up to 18% for halides.", "In small crystals, 680 eV (six tested) or finer grids (five) moved the static energies by 0.6% at most. Another 3 Å on the least vacuum and the mesh's least repeat (eleven) moved them by up to 0.3%, or 2% in SbI3. A larger cell for the vibrations moved six crystals' entropies by up to 1.6%, and their lowest optical modes by up to 7%, but in 39 whose first cell had forces of over 0.04 eV/Å it moved the entropy by up to 6%, and in 17 of those a low mode by 10 to 58%. ", "For a random 30 early molecules of over 35 atoms, a longer search of the gas's shapes, from another seed, gained at most 0.6 kJ/mol (0.3% of the static energy). "], "spin": {"net_unpaired_electrons": "0", "about": "No other spin of the crystal's own molecule was calculated."}, "sublimation": [{"change": "Ru(C5H3BrI)(C5H5), crystal → Ru(C5H3BrI)(C5H5), gas", "static_energy_kJ_per_mol": {"rev-vdW-DF2": 104.2, "r²SCAN-D4": 91.4, "r²SCAN+rVV10": 106.7, "PBE0-D4": 99.0, "range": "15.3 kJ/mol, 15% of their mean size"}, "enthalpy_at_298_K_kJ_per_mol": {"rev-vdW-DF2": 99.4, "r²SCAN-D4": 86.6, "r²SCAN+rVV10": 101.9, "PBE0-D4": 94.3, "range": "15.3 kJ/mol, 16% of their mean size"}, "entropy_at_298_K_and_1_bar_J_per_mol_K": 214, "zero_point_change_kJ_per_mol": -1.6}], "vapour_pressure_over_the_crystal": {"°C": [25, 50, 100, 150], "log10_Pa": {"r²SCAN-D4": [1.0, 4.0, 5.4], "r²SCAN+rVV10": [-1.7, -0.3, 1.9, 3.5], "PBE0-D4": [-0.4, 0.9, 2.9, 4.5]}, "K_at_which_it_is_133_Pa_(1_Torr)": {"rev-vdW-DF2": 371, "r²SCAN-D4": 322, "r²SCAN+rVV10": 380, "PBE0-D4": 351, "range": "58 K, 16% of their mean size"}}, "parts_of_the_first_static_energy_kJ_per_mol": {"parting_the_rigid_molecules_in_rev-vdW-DF2": 106.2, "their_relaxing_in_the_gas_in_rev-vdW-DF2": -2.0, "the_D4_term_of_r²SCAN-D4": 57.2, "the_D4_term_of_PBE0-D4": 104.0}, "in_rev-vdW-DF2": {"mean_bonds_Å": {"relaxed_crystal": {"Ru–C": 2.181}, "gas": {"Ru–C": 2.179}}, "crystal": {"density_g_per_cm3": 2.717, "short_contacts_between_molecules_Å": {"I···Br": 3.52, "C···H": 2.7, "Br···C": 3.4, "Ru···C": 4.38}, "lowest_optical_modes_at_Γ_cm-1": "31 31 31 34 34 39 39 40 40 43 44 46", "space_group": "P2_12_12_1", "hall_symbol": "P 2ac 2ab", "cell_Å_and_degrees": [9.86, 10.12, 10.682, 90.0, 90.0, 90.0], "fractional_sites": "I 0.8221 0.5860 0.4264; Ru 0.4619 0.4421 0.4065; Br 0.5576 0.6695 0.6600; C 0.3502 0.6035 0.3176; C 0.2561 0.5044 0.3594; C 0.4384 0.5442 0.2266; C 0.2859 0.3841 0.2935; C 0.3982 0.4088 0.2113; C 0.5266 0.2832 0.5322; C 0.4768 0.3929 0.6043; C 0.6406 0.3269 0.4591; C 0.5603 0.5049 0.5748; C 0.6617 0.4648 0.4854; H 0.3538 0.7054 0.3503; H 0.1765 0.5183 0.4290; H 0.5220 0.5933 0.1788; H 0.2327 0.2906 0.3038; H 0.4440 0.3373 0.1479; H 0.4853 0.1833 0.5340; H 0.3915 0.3940 0.6691; H 0.7013 0.2665 0.3961"}, "gas": {"Ru(C5H3BrI)(C5H5)": {"search": "The learned potential OrbMol-v2 relaxed 16 shaken starts, with any groups turned, and no other isomer tried. DFT relaxed the shape that it has in the crystal's start, and the potential's lowest. They ended within 0.3 kJ/mol. One ring was then turned halfway to its next atom and it was relaxed again, which gained under 0.3 kJ/mol, if anything.", "ligand_atoms_at_bonding_distance": "Ru has 10 C", "dipole_D": 2.65, "symmetry_within_0.3_Å": {"symmetry_number": 1, "is_chiral": true}, "lowest_modes_cm-1": "19 55 66 84 163 183 235 302 317 343 392 394", "structure_Å": "I 1.705 1.668 -0.655; Ru -1.215 -0.257 0.912; Br 0.810 -1.897 -1.644; C -2.326 -0.568 2.780; C -1.281 0.388 3.006; C -1.716 -1.805 2.381; C -0.027 -0.257 2.747; C -0.295 -1.612 2.362; C -2.480 0.465 -0.728; C -1.883 -0.787 -1.095; C -1.433 1.412 -0.469; C -0.457 -0.615 -1.059; C -0.174 0.746 -0.672; H -3.392 -0.390 2.896; H -1.415 1.420 3.323; H -2.239 -2.727 2.140; H 0.956 0.205 2.812; H 0.448 -2.357 2.085; H -3.547 0.663 -0.660; H -2.400 -1.702 -1.375; H -1.555 2.456 -0.189"}}}, "run_times": ["r²SCAN single point on a molecule, to choose its spin, in VASP (21 atoms): 60 s on 16 vCPUs (AMD EPYC).", "rev-vdW-DF2 relaxation of a crystal and its cell in VASP (84 atoms): 927 s on 16 vCPUs (AMD EPYC).", "rev-vdW-DF2 force constants of a crystal by finite differences in VASP, 3 runs (168 atoms): 4,888 to 5,078 s each on 16 vCPUs (AMD EPYC, Intel Xeon).", "phonons and free energies from the force constants, in Phonopy (84 atoms): 3 s on 4 vCPUs (AMD EPYC).", "single points on a crystal, up to r²SCAN+rVV10, in VASP (84 atoms): 249 s on 16 vCPUs (AMD EPYC).", "single points on a crystal, up to PBE0, in VASP (84 atoms): 1,957 s on 16 vCPUs (AMD EPYC).", "rev-vdW-DF2 single point on a molecule in its crystal's shape, in VASP (21 atoms): 77 s on 16 vCPUs (AMD EPYC).", "a search of a molecule's shapes, with the learned potential OrbMol-v2 (21 atoms): 45 s on 8 vCPUs (AMD EPYC).", "rev-vdW-DF2 relaxation of a molecule in VASP, 3 runs (21 atoms): 498 to 1,152 s each on 16 vCPUs (AMD EPYC).", "rev-vdW-DF2 force constants of a molecule by finite differences in VASP, 2 runs (21 atoms): 1,792 to 2,506 s each on 16 vCPUs (AMD EPYC).", "single points on a molecule, up to r²SCAN+rVV10, in VASP (21 atoms): 337 s on 16 vCPUs (AMD EPYC).", "single points on a molecule, up to PBE0, in VASP (21 atoms): 115 s on 16 vCPUs (AMD EPYC)."]}